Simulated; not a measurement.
{"material": "amorphous Fe₈₁B₁₄Co₅", "nominal_atomic_percent": {"B": 14.0, "Co": 5.0, "Fe": 81.0}, "how_its_cells_were_made": "The learned potential PET-OMat-S 1.0 cooled 4 melts of about 100 atoms (starting temperature 2500 to 2900 K) at 68 to 81 K/ps, with its pressure corrected to DFT's, to 45% of their starting temperature, and then to 300 K in a few ps. VASP, in r²SCAN at one k-point, with collinear spin from a ferromagnetic start, then relaxed each glass's atoms and volume at 0 K. So fast a quench leaves more disorder than a real glass has, and the composition may really crystallise or unmix.", "cell": "Number 3 of 4. One cell's values scatter about the glass's.", "atoms_in_the_cell": {"B": 15, "Co": 5, "Fe": 83}, "structure": {"method": "A learned potential's quench, relaxed in r²SCAN by VASP.", "cubic_cell_side_angstrom": 10.414, "positions_angstrom": {"B": [[4.57, 4.55, 0.53], [8.12, 0.12, 2.8], [0.78, 4.81, 6.86], [0.01, 3.18, 0.62], [5.24, 8.58, 6.84], [3.56, 3.34, 6.01], [3.76, 6.15, 8.04], [9.38, 6.86, 4.78], [6.65, 6.8, 9.76], [9.62, 1.73, 6.36], [9.57, 6.25, 0.59], [7.24, 3.13, 1.66], [3.55, 2.2, 3.13], [6.19, 6.72, 2.16], [5.15, 1.61, 0.31]], "Co": [[1.24, 8.26, 3.09], [9.05, 2.87, 9.44], [3.44, 1.27, 1.27], [4.14, 2.98, 9.76], [10.3, 8.99, 5.11]], "Fe": [[8.35, 8.13, 6.03], [1.29, 2.83, 6.43], [9.71, 2.52, 4.38], [3.38, 1.28, 5.33], [6.85, 9.4, 4.39], [4.48, 9.46, 5.13], [10.4, 1.08, 0.16], [8.78, 4.4, 0.95], [7.59, 6.91, 3.6], [1.75, 6.26, 7.77], [6.6, 9.12, 1.95], [1.27, 1.95, 1.93], [6.71, 9.03, 9.83], [0.76, 0.76, 5.31], [2.27, 7.06, 1.3], [3.3, 7.71, 6.71], [5.25, 2.77, 4.65], [0.34, 4.48, 8.91], [0.58, 8.22, 7.33], [5.05, 7.43, 0.6], [5.25, 7.9, 3.39], [5.86, 5.28, 3.85], [10.36, 0.16, 2.9], [3.51, 6.86, 4.43], [6.5, 5.13, 1.01], [2.99, 5.53, 9.95], [9.85, 6.25, 2.8], [8.5, 0.46, 5.03], [2.44, 5.07, 5.68], [5.02, 5.13, 6.3], [7.0, 6.83, 7.64], [3.28, 1.81, 7.69], [2.81, 3.82, 1.59], [7.06, 1.79, 3.44], [9.45, 3.68, 7.01], [2.51, 0.55, 9.58], [5.84, 0.96, 8.87], [0.5, 6.97, 9.51], [5.91, 7.28, 5.54], [7.91, 7.28, 1.03], [1.77, 5.56, 3.26], [0.36, 1.56, 8.23], [1.91, 10.19, 7.26], [9.5, 10.16, 7.19], [5.38, 5.17, 9.04], [0.85, 5.18, 0.79], [10.38, 8.06, 1.1], [5.98, 0.88, 5.93], [8.31, 5.61, 9.39], [0.37, 9.55, 9.34], [5.2, 3.07, 1.95], [3.58, 8.91, 2.24], [8.76, 8.24, 8.83], [8.79, 9.75, 0.93], [7.75, 5.55, 5.62], [7.29, 4.32, 7.73], [3.0, 4.18, 7.89], [1.78, 2.89, 9.88], [6.96, 9.59, 7.34], [1.77, 2.94, 4.11], [5.37, 2.92, 7.35], [8.99, 8.67, 3.23], [10.24, 4.81, 4.95], [8.05, 4.18, 3.33], [6.91, 0.97, 1.0], [6.64, 3.09, 9.92], [7.52, 3.08, 5.52], [4.21, 5.86, 2.15], [4.97, 7.64, 8.61], [1.68, 9.84, 1.11], [3.7, 4.24, 3.9], [8.36, 0.44, 9.3], [1.0, 6.89, 5.31], [7.82, 1.74, 7.49], [0.09, 3.88, 2.63], [4.27, 9.97, 7.87], [9.55, 6.18, 7.22], [2.43, 0.36, 3.36], [8.98, 2.0, 1.87], [2.71, 8.32, 9.33], [2.2, 9.09, 5.06], [4.63, 9.92, 0.2], [4.99, 0.48, 3.14]]}}, "density": {"method": "The volume that VASP's r²SCAN gave after the learned potential's quench.", "known_error": "Against 31 measured amorphous metals it was 3% high on average, and its root-mean-square error in a change was 9%.", "g_per_cm3": 7.49}}